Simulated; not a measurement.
{"material": "amorphous Al₄₂Mg₂₄Hf₂₂Y₁₂ oxide", "nominal_atomic_percent": {"Al": 16.87, "Hf": 8.84, "Mg": 9.64, "O": 59.84, "Y": 4.82}, "how_its_cells_were_made": "The learned potential PET-MAD-S 1.6 cooled 6 melts of about 102 atoms (starting temperature 3600 to 4300 K) at 78 to 95 K/ps, with its pressure corrected to DFT's, to 45% of their starting temperature, and then to 300 K in a few ps. VASP, in r²SCAN+rVV10 without spin, then relaxed each glass's atoms and volume at 0 K. Springs kept the hot anions from pairing. So fast a quench leaves more disorder than a real glass has, and the composition may really crystallise or unmix.", "cell": "Number 6 of 6. One cell's values scatter about the glass's.", "atoms_in_the_cell": {"Al": 18, "Hf": 9, "Mg": 10, "O": 61, "Y": 4}, "structure": {"method": "A learned potential's quench, last relaxed in r²SCAN+rVV10 by our DFT code.", "cubic_cell_side_angstrom": 10.546, "positions_angstrom": {"Al": [[10.45, 1.64, 4.35], [10.44, 9.42, 8.06], [1.13, 1.5, 7.45], [5.58, 8.76, 1.99], [0.49, 1.63, 1.43], [8.99, 6.21, 4.45], [2.05, 4.66, 0.58], [8.2, 3.69, 4.98], [3.8, 1.09, 5.93], [4.86, 7.81, 7.54], [4.56, 4.87, 9.53], [3.47, 7.61, 0.93], [6.92, 8.17, 4.99], [6.88, 0.77, 5.89], [8.18, 8.13, 2.23], [2.24, 10.21, 9.93], [6.36, 6.85, 10.2], [5.55, 3.2, 5.65]], "Hf": [[2.53, 10.43, 2.77], [4.64, 6.31, 4.05], [7.64, 9.64, 8.56], [1.98, 6.65, 8.89], [6.97, 4.62, 1.82], [9.94, 3.83, 9.54], [2.5, 8.92, 5.75], [1.43, 6.4, 3.7], [9.68, 6.68, 7.12]], "Mg": [[6.87, 2.46, 8.15], [10.19, 4.2, 2.31], [4.85, 0.24, 8.32], [0.61, 4.02, 6.26], [7.99, 1.53, 0.07], [10.13, 9.0, 4.78], [6.43, 5.68, 6.8], [3.04, 2.95, 8.7], [10.06, 9.89, 0.63], [2.97, 5.45, 6.4]], "O": [[3.11, 7.64, 7.51], [6.86, 2.53, 1.53], [8.86, 4.52, 0.84], [1.68, 4.78, 2.28], [0.21, 7.76, 8.72], [5.46, 1.52, 6.72], [1.02, 5.74, 7.29], [7.73, 7.76, 9.55], [3.22, 6.84, 2.58], [7.13, 9.58, 1.93], [7.65, 4.99, 3.78], [9.71, 8.29, 1.44], [3.24, 6.06, 10.53], [5.16, 3.22, 8.96], [7.88, 6.75, 5.94], [1.94, 4.66, 4.82], [9.35, 2.89, 3.72], [5.88, 7.75, 3.43], [0.33, 2.02, 5.97], [9.54, 0.19, 4.14], [7.85, 0.69, 7.28], [4.2, 2.44, 4.84], [2.42, 8.47, 10.25], [10.09, 5.98, 3.04], [5.48, 6.37, 8.54], [5.21, 7.83, 0.54], [5.49, 7.48, 5.91], [5.04, 4.69, 2.86], [3.58, 0.72, 9.7], [2.98, 6.99, 5.07], [9.1, 5.43, 8.61], [3.19, 4.92, 8.31], [3.91, 9.28, 1.97], [9.38, 1.04, 1.37], [3.34, 3.55, 0.14], [2.79, 1.88, 7.11], [3.71, 1.45, 2.17], [4.85, 4.91, 5.66], [9.37, 10.1, 9.45], [7.48, 6.72, 1.4], [8.48, 2.68, 9.21], [0.61, 3.14, 0.65], [2.96, 0.13, 4.67], [7.04, 3.81, 6.51], [0.77, 5.5, 10.21], [5.75, 9.08, 8.25], [5.94, 5.15, 0.15], [1.49, 8.78, 3.74], [1.13, 0.11, 8.62], [6.77, 9.95, 4.87], [1.17, 1.68, 3.08], [8.97, 8.73, 7.2], [8.44, 7.98, 3.94], [10.53, 7.09, 5.24], [0.82, 3.0, 8.36], [0.77, 9.52, 6.43], [7.02, 2.19, 4.73], [3.84, 10.0, 6.78], [1.34, 0.14, 0.9], [6.49, 0.7, 9.65], [9.45, 4.78, 5.68]], "Y": [[9.39, 6.68, 0.03], [3.16, 3.32, 3.21], [7.81, 0.91, 3.06], [4.92, 1.96, 0.37]]}}, "density": {"method": "The volume that VASP's r²SCAN+rVV10 gave after the learned potential's quench.", "known_error": "It was 4% from the measured density (root mean square) in 45 oxide glasses and dense films.", "g_per_cm3": 5.19}, "thermal_conductivity": {"method": "Calculated by the harmonic theory of Allen and Feldman, in r²SCAN+rVV10 without spin, by our plane-wave PAW DFT code. That relaxed the cell's atoms again at its volume, to 0.003 eV/Å, and found its force constants by perturbation theory, at 500 eV and Γ. They were interpolated to 4×4×4 wavevectors, with the long-ranged forces of the Born charges. A mode's diffusivity sums its couplings to the others by the heat flux, and we gave that sum's delta function a Gaussian's standard deviation of 1.3 meV, which is four spacings of the lower half of the modes. The modes have Bose–Einstein statistics, and the structure is frozen at every temperature. Anharmonicity, the long free paths of sound waves, any electrons' heat and a film's interfaces are left out.", "known_error": "It usually reads low, and it failed its check on films. For about 55 bulk oxide glasses at room temperature, it gave a median 0.8 of the measured value, and 0.65 to 1.1 for eight in ten. About a quarter of those were measured as diffusivities, which we multiplied by our own heat capacities. For 19 oxide and nitride films the median was 0.8 too, but that range was 0.5 to 1.6, and it predicted the changes between one laboratory's films no better than assuming none. In–Zn and In–Ga–Zn oxides read 0.45 to 0.75, and no oxide of Hf or Zr could be checked. Other temperatures are nearly unchecked, and the cold values can be much lower still, as Si₃N₄'s was at 100 K.", "at_300_k_w_per_m_k": 1.05, "along_x_y_and_z_at_300_k_w_per_m_k": [1.03, 1.12, 1.0], "by_temperature_w_per_m_k": {"100 K": 0.433, "150 K": 0.66, "200 K": 0.833, "250 K": 0.959, "300 K": 1.05, "400 K": 1.16, "500 K": 1.23, "600 K": 1.27}}, "dielectric_response": {"method": "Perturbation theory in r²SCAN+rVV10 by our DFT code, on a shifted 2×2×2 mesh, with the ions' part from the harmonic modes at Γ. One soft mode can dominate that part in a cell.", "known_error": "These weren't themselves checked against measurements. In 356 oxide cells both constants were a median 2% above those of a method in VASP, whose static constant erred by about 25% against measured oxides. That one was 1.6 to 1.8 times too high for five of nine films with much La or Zr, and only 0.4 to 0.6 of the four highest measured constants, those of Nb₂O₅, SrTa₂O₆, LaLuO₃ and a bismuth borate.", "electronic_dielectric_constant": 3.37, "static_dielectric_constant": 14.2, "mean_born_charges_e": {"Al": 2.82, "Hf": 4.61, "Mg": 2.06, "O": -2.09, "Y": 3.68}}, "run_times": ["r²SCAN+rVV10 relaxation, perturbation theory with a field and Allen–Feldman sums in our DFT code (102 atoms): 508 s on 16 vCPUs (AMD EPYC)."]}